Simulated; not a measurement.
{"material": "ErSb on SiGe(001)", "family": "metallic compounds on silicon and germanium", "design": {"semiconductor": "SiGe", "face": "(001)", "contact": "ErSb"}, "name": "ErSb on SiGe(001)", "semiconductor": "SiGe", "semiconductor_face": "(001)", "contact": "ErSb", "contact_structure": "rock salt", "contact_space_group": "Fm-3m", "spin": "none, so any magnetic order is left out", "terminating_element": null, "segregated_element": null, "method": "Periodic cells of alternating semiconductor and contact, each with two interfaces and its own orientation of the contact, which takes the strain. The learned potential PET-MAD chose each cell's endings and arrangement. Our DFT code then relaxed all but the semiconductor's middle in r²SCAN (PAW, 480 eV). A barrier joins r²SCAN's Fermi level to the bulk's HSE06 band edges through the electrostatic potential in that middle, with spin–orbit coupling in the valence edge. It and the interface energy are means of the cell's two interfaces. The interface energy is against the bulk semiconductor and the strained contact, whose strain energy is the learned potential's, at the chemical potentials given, which are in the middle of any range that is left free, and against the pure element for any added atoms. That with no reservoir has each cell at the potentials that favour it least, of those that the two crystals allow. A relaxation has settled once its forces are under 0.12 eV/Å and the next step promises under 0.03 eV, or once they are under 0.35 eV/Å and two steps have gained under 0.03 eV.", "check_against_measurements": {"summary": "This method failed its comparison with measurements on such contacts. Against published barriers of 12 compound contacts on Si and Ge, half of them sputtered nitrides and most with one reading, it was 0.30 eV off (root mean square). The difference between two contacts was 0.36 eV off, which is worse than the 0.26 eV of predicting none, and had the right sign in only 7 of 18 pairs that differ by 0.2 eV or more. Three of the nitrides, including the worst miss, had an amorphous layer at the interface, which the calculation lacks, but it fails without them too. SiGe and interface energies are unchecked. So these values are this method's, and aren't known to be a real contact's.", "properties": {}}, "known_limit": "Where our DFT code holds a lanthanide's 4f shell in the core, it uses pslibrary's PAW files with an added f projector. That projector was set by agreement with VASP, so a repeat in VASP isn't wholly independent.", "notes": ["with one cell, the barrier is that of the arrangement found, and another search could give a different one", "the 4f electrons of Er are held in the core, as for a trivalent atom", "every interface is clean and at 0 K; the search lets the outer 3 to 4 Å of each crystal mix, which for a reactive metal can take up most or all of the contact, as that may be only 11 Å thick", "the search is short and can miss the lowest arrangement, and the barriers have no image lowering or band bending", "the k-mesh is shifted to leave out the zone's centre, so states at a band's very edge aren't sampled; a negative barrier means that the Fermi level lies in the band, and its size is rough", "VASP supplied the band edges' small steps from the k-mesh to the true extrema, and the spin–orbit shift", "the learned potential was given Y in place of Er", "SiGe is an ordered crystal, which stands for the alloy with equal parts"], "caution": "Some of these results are doubtful; see the notes after them.", "electron_barrier_eV": 0.28, "hole_barrier_eV": 0.75, "hse06_band_gap_eV": 1.03, "interface_energy_J_per_m2": 1.07, "interface_energy_with_no_reservoir_J_per_m2": 1.49, "values_are": "means over the cells", "cells_without_a_result": 0, "barrier_standard_error_eV": 0.29, "barrier_standard_error_is": "from the difference between a cell's two interfaces", "chemical_potentials_against_the_elements_eV": {"Si": 0.01, "Ge": 0.01, "Er": -1.34, "Sb": -1.34}, "cells": [{"contact_face": "(100)", "contact_strains_percent": [1.1, 1.1], "area_angstrom2": 76.9, "formula": "Er23Ge40Sb20Si39", "electron_barrier_eV": 0.28, "hole_barrier_eV": 0.75, "interface_energy_J_per_m2": 1.07, "rough_electron_barriers_at_the_semiconductors_upper_and_lower_faces_from_the_field_in_its_middle_eV": [-0.01, 0.57], "k_mesh": [4, 4, 1], "largest_force_eV_per_angstrom": 0.054, "relaxation_settled": true, "thickest_mixed_layer_angstrom": 0.3, "contact_atoms": 43, "contact_atoms_over_3.6_angstrom_from_the_semiconductors": 29, "structure_from_the_learned_potential": {"lattice_angstrom": [[3.921, 7.841, 0.0], [-7.841, 3.921, 0.0], [2.85, -1.504, 38.67]], "species": ["Sb", "Sb", "Er", "Sb", "Er", "Er", "Er", "Sb", "Ge", "Ge", "Ge", "Ge", "Ge", "Er", "Si", "Si", "Si", "Si", "Si", "Ge", "Ge", "Ge", "Ge", "Ge", "Si", "Si", "Si", "Si", "Si", "Ge", "Ge", "Ge", "Ge", "Ge", "Si", "Si", "Si", "Si", "Si", "Ge", "Ge", "Ge", "Ge", "Ge", "Si", "Si", "Si", "Si", "Si", "Ge", "Ge", "Ge", "Ge", "Ge", "Si", "Si", "Si", "Si", "Si", "Ge", "Ge", "Ge", "Ge", "Ge", "Si", "Si", "Si", "Si", "Si", "Ge", "Ge", "Ge", "Ge", "Ge", "Si", "Si", "Si", "Si", "Si", "Ge", "Ge", "Ge", "Ge", "Ge", "Er", "Er", "Si", "Si", "Si", "Si", "Sb", "Sb", "Er", "Er", "Sb", "Sb", "Er", "Er", "Er", "Er", "Er", "Er", "Sb", "Sb", "Sb", "Sb", "Er", "Er", "Er", "Er", "Sb", "Sb", "Sb", "Sb", "Er", "Er", "Er", "Er", "Sb", "Sb", "Sb", "Sb"], "cartesian_positions_angstrom": [[2.091, 5.313, -13.282], [-1.941, 7.309, -13.262], [-4.817, 6.307, -13.295], [-3.765, 3.423, -13.181], [-2.874, 10.183, -13.175], [0.932, 8.206, -13.086], [-0.746, 4.458, -12.997], [0.038, 1.34, -12.935], [-0.081, 2.691, -10.526], [-3.908, 9.345, -10.474], [0.035, 6.183, -10.451], [-3.92, 6.756, -10.469], [-0.011, 8.864, -10.359], [-3.948, 3.895, -10.181], [-5.946, 6.035, -9.158], [-1.919, 1.867, -9.137], [-1.967, 6.028, -9.075], [-1.975, 9.618, -9.035], [1.998, 5.852, -9.056], [-5.878, 3.94, -7.746], [-1.999, 3.919, -7.717], [2.037, 7.808, -7.652], [1.914, 3.938, -7.604], [-1.958, 7.814, -7.477], [0.067, 7.838, -6.231], [-3.936, 3.931, -6.279], [-3.968, 7.84, -6.208], [0.046, -0.002, -6.262], [-0.051, 3.925, -6.26], [-3.921, 1.96, -4.852], [-3.921, 5.881, -4.852], [-3.921, 9.802, -4.852], [0.0, 1.96, -4.852], [0.0, 5.881, -4.852], [1.96, 5.881, -3.465], [-1.96, 1.96, -3.465], [-1.96, 5.881, -3.465], [-1.96, 9.802, -3.465], [-5.881, 5.881, -3.465], [1.96, 7.841, -2.079], [-1.96, 3.921, -2.079], [-1.96, 7.841, -2.079], [-5.881, 3.921, -2.079], [1.96, 3.921, -2.079], [-3.921, 7.841, -0.693], [0.0, 0.0, -0.693], [0.0, 3.921, -0.693], [0.0, 7.841, -0.693], [-3.921, 3.921, -0.693], [-3.921, 9.802, 0.693], [0.0, 1.96, 0.693], [0.0, 5.881, 0.693], [-3.921, 1.96, 0.693], [-3.921, 5.881, 0.693], [-1.96, 5.881, 2.079], [-1.96, 9.802, 2.079], [-5.881, 5.881, 2.079], [1.96, 5.881, 2.079], [-1.96, 1.96, 2.079], [-1.96, 7.841, 3.465], [-5.881, 3.921, 3.465], [1.96, 3.921, 3.465], [1.96, 7.841, 3.465], [-1.96, 3.921, 3.465], [0.0, 3.921, 4.852], [0.0, 7.841, 4.852], [-3.921, 3.921, 4.852], [-3.921, 7.841, 4.852], [0.0, 0.0, 4.852], [-0.063, 5.851, 6.262], [-3.864, 1.966, 6.207], [-3.921, 5.88, 6.285], [-3.979, 9.795, 6.205], [0.064, 1.988, 6.264], [-1.963, 9.799, 7.448], [1.902, 5.75, 7.639], [-1.905, 2.083, 7.641], [-2.002, 5.857, 7.752], [-5.84, 5.892, 7.753], [1.957, 7.836, 8.88], [-1.918, 7.983, 8.967], [-5.93, 3.765, 8.978], [-5.852, 7.793, 9.307], [-2.006, 3.956, 9.311], [0.072, 5.884, 10.179], [-0.093, 1.939, 10.186], [-3.988, 10.928, 10.291], [0.056, 8.66, 10.29], [-3.793, 8.559, 10.35], [-4.061, 3.19, 10.367], [-2.955, 7.768, 12.8], [-4.922, 3.934, 12.826], [-1.988, 4.814, 13.2], [-5.883, 6.884, 13.244], [-0.978, 1.94, 13.095], [0.953, 5.844, 13.089], [-3.937, 10.752, 13.174], [-0.008, 8.792, 13.174], [0.97, 5.849, 16.207], [-2.968, 7.842, 16.179], [-0.998, 1.931, 16.214], [-4.906, 3.861, 16.223], [-1.991, 4.896, 16.182], [-5.886, 6.811, 16.228], [-0.026, 8.783, 16.211], [-3.928, 10.766, 16.215], [-5.891, 6.824, 19.358], [-1.975, 4.865, 19.278], [-3.933, 10.751, 19.336], [-0.012, 8.79, 19.324], [-0.993, 1.929, 19.282], [-4.918, 3.889, 19.304], [0.966, 5.848, 19.274], [-2.956, 7.812, 19.243], [-4.934, 3.905, 22.456], [-0.984, 1.92, 22.398], [-2.957, 7.799, 22.355], [0.97, 5.843, 22.374], [-3.93, 10.752, 22.432], [-0.017, 8.813, 22.401], [-5.896, 6.818, 22.461], [-1.989, 4.848, 22.324]]}, "structure_relaxed_in_r2scan": {"lattice_angstrom": [[3.921, 7.841, 0.0], [-7.841, 3.921, 0.0], [2.845, -1.514, 38.518]], "species": ["Sb", "Sb", "Er", "Sb", "Er", "Er", "Er", "Sb", "Ge", "Ge", "Ge", "Ge", "Ge", "Er", "Si", "Si", "Si", "Si", "Si", "Ge", "Ge", "Ge", "Ge", "Ge", "Si", "Si", "Si", "Si", "Si", "Ge", "Ge", "Ge", "Ge", "Ge", "Si", "Si", "Si", "Si", "Si", "Ge", "Ge", "Ge", "Ge", "Ge", "Si", "Si", "Si", "Si", "Si", "Ge", "Ge", "Ge", "Ge", "Ge", "Si", "Si", "Si", "Si", "Si", "Ge", "Ge", "Ge", "Ge", "Ge", "Si", "Si", "Si", "Si", "Si", "Ge", "Ge", "Ge", "Ge", "Ge", "Si", "Si", "Si", "Si", "Si", "Ge", "Ge", "Ge", "Ge", "Ge", "Er", "Er", "Si", "Si", "Si", "Si", "Sb", "Sb", "Er", "Er", "Sb", "Sb", "Er", "Er", "Er", "Er", "Er", "Er", "Sb", "Sb", "Sb", "Sb", "Er", "Er", "Er", "Er", "Sb", "Sb", "Sb", "Sb", "Er", "Er", "Er", "Er", "Sb", "Sb", "Sb", "Sb"], "cartesian_positions_angstrom": [[2.075, 5.334, -13.241], [-1.904, 7.328, -13.229], [-4.774, 6.352, -13.262], [-3.794, 3.456, -13.128], [-2.885, 10.175, -13.149], [0.946, 8.263, -13.084], [-0.744, 4.47, -12.961], [0.068, 1.349, -12.935], [-0.087, 2.67, -10.515], [-3.896, 9.305, -10.449], [0.011, 6.198, -10.448], [-3.942, 6.73, -10.446], [0.005, 8.865, -10.359], [-3.927, 3.887, -10.166], [-5.951, 6.018, -9.126], [-1.923, 1.864, -9.105], [-1.976, 6.025, -9.056], [-1.954, 9.628, -9.019], [1.989, 5.84, -9.059], [-5.886, 3.932, -7.731], [-1.996, 3.915, -7.704], [2.027, 7.793, -7.65], [1.922, 3.939, -7.595], [-1.956, 7.818, -7.476], [0.064, 7.834, -6.225], [-3.936, 3.931, -6.276], [-3.961, 7.84, -6.2], [0.028, -0.009, -6.253], [-0.036, 3.928, -6.25], [-3.921, 1.96, -4.852], [-3.921, 5.881, -4.852], [-3.921, 9.802, -4.852], [0.0, 1.96, -4.852], [0.0, 5.881, -4.852], [1.96, 5.881, -3.465], [-1.96, 1.96, -3.465], [-1.96, 5.881, -3.465], [-1.96, 9.802, -3.465], [-5.881, 5.881, -3.465], [1.96, 7.841, -2.079], [-1.96, 3.921, -2.079], [-1.96, 7.841, -2.079], [-5.881, 3.921, -2.079], [1.96, 3.921, -2.079], [-3.921, 7.841, -0.693], [0.0, 0.0, -0.693], [0.0, 3.921, -0.693], [0.0, 7.841, -0.693], [-3.921, 3.921, -0.693], [-3.921, 9.802, 0.693], [0.0, 1.96, 0.693], [0.0, 5.881, 0.693], [-3.921, 1.96, 0.693], [-3.921, 5.881, 0.693], [-1.96, 5.881, 2.079], [-1.96, 9.802, 2.079], [-5.881, 5.881, 2.079], [1.96, 5.881, 2.079], [-1.96, 1.96, 2.079], [-1.96, 7.841, 3.465], [-5.881, 3.921, 3.465], [1.96, 3.921, 3.465], [1.96, 7.841, 3.465], [-1.96, 3.921, 3.465], [0.0, 3.921, 4.852], [0.0, 7.841, 4.852], [-3.921, 3.921, 4.852], [-3.921, 7.841, 4.852], [0.0, 0.0, 4.852], [-0.045, 5.86, 6.268], [-3.876, 1.969, 6.213], [-3.92, 5.879, 6.279], [-3.965, 9.792, 6.213], [0.045, 1.98, 6.269], [-1.961, 9.8, 7.478], [1.922, 5.77, 7.652], [-1.923, 2.065, 7.655], [-1.996, 5.855, 7.737], [-5.845, 5.897, 7.736], [1.957, 7.838, 8.9], [-1.912, 7.961, 8.979], [-5.934, 3.794, 8.985], [-5.87, 7.769, 9.323], [-1.981, 3.982, 9.331], [0.096, 5.883, 10.208], [-0.106, 1.944, 10.219], [-3.969, 10.919, 10.283], [0.04, 8.67, 10.283], [-3.802, 8.544, 10.348], [-4.049, 3.202, 10.359], [-2.946, 7.778, 12.851], [-4.93, 3.936, 12.87], [-1.986, 4.824, 13.15], [-5.889, 6.884, 13.189], [-0.974, 1.949, 13.088], [0.945, 5.843, 13.08], [-3.953, 10.759, 13.149], [0.006, 8.799, 13.15], [0.963, 5.866, 16.172], [-2.96, 7.824, 16.158], [-0.989, 1.921, 16.19], [-4.911, 3.885, 16.19], [-1.987, 4.879, 16.132], [-5.884, 6.828, 16.17], [-0.028, 8.796, 16.168], [-3.921, 10.753, 16.171], [-5.893, 6.821, 19.288], [-1.974, 4.87, 19.22], [-3.935, 10.761, 19.271], [-0.012, 8.791, 19.263], [-0.994, 1.932, 19.234], [-4.914, 3.888, 19.245], [0.969, 5.849, 19.216], [-2.958, 7.813, 19.195], [-4.925, 3.911, 22.354], [-0.976, 1.924, 22.326], [-2.958, 7.809, 22.265], [0.976, 5.837, 22.277], [-3.923, 10.754, 22.338], [-0.012, 8.808, 22.315], [-5.894, 6.823, 22.368], [-1.981, 4.854, 22.246]]}}], "notes_on_the_results": {"notes": ["at electron barriers under 0.13 eV the Fermi level is inside r²SCAN's own conduction band, whose electrons may hold the barrier up", "the search could add or remove atoms at the chemical potentials given, as if from a reservoir, and the interface energy includes what that gained; had the two crystals been their only source, with pure elements left over, the same cells would give 1.49 J/m², or less if those elements reacted in turn"]}, "run_times": ["structure search with the learned potential PET-MAD (122 atoms): 523 s on 16 vCPUs (AMD EPYC).", "r²SCAN relaxation in our DFT code (122 atoms): 101 s on 16 vCPUs (AMD EPYC).", "r²SCAN single point in our DFT code (122 atoms): 991 s on 16 vCPUs (AMD EPYC)."]}